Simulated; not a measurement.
{"formula": "CeAc2N3", "space_group": "Cmc2_1", "property": "effective masses", "method": {"name": "r²SCAN without spin–orbit coupling or phonons, as the bare bands' conductivity masses, averaged over each edge's carriers at 300 K", "program": "The DFT code and BoltzTraP2 26.3.1"}, "notes": ["A carrier's mass is the harmonic mean over directions.", "The distance to the next band is the least at one k-point, among the states within 0.1 eV of the edge.", "Spin–orbit coupling on its heavy atoms can change the masses markedly.", "The moments are held in their order, which a real crystal may have lost at 300 K. Another order, even of nearly the same energy, can halve or double a heavy mass.", "Coordinates of k are in the reciprocal axes of the conventional cell.", "The remaining notes are on the crystal's structure and ground state.", "r²SCAN leaves the 4f electron of trivalent Ce at the Fermi level, which can make an insulator a metal. A partly filled 4f shell has several states in r²SCAN, and a calculation can end in one that is up to 0.1 eV per atom above the lowest.", "Beside the open 4f shell of trivalent Ce, Eu or Yb, the gap in r²SCAN usually opens at the 4f levels, and was 4 to 8 times too narrow in our tests on five oxides.", "r²SCAN can choose the wrong magnetic order, or give one to a crystal that really has none."], "caution": "Some of these results are doubtful; see the notes after them.", "structure": {"cell": {"a": 12.521, "b": 7.184, "c": 6.226}, "sites": [["Ce", "4a", 0, 0.1637, 0], ["Ac", "8b", 0.1636, 0.3284, 0.5009], ["N", "4a", 0, 0.1463, 0.6241], ["N", "8b", 0.1586, 0.3257, 0.0873]], "relaxed_in": "r²SCAN", "starting_structure": "a calculated one from the Alexandria database"}, "values": {"electron_mass_mₑ": 0.85, "electron_masses_by_direction_mₑ": {"along c": 0.61, "along a": 0.88, "along b": 1.4}, "electron_density_of_states_mass_mₑ": 1.4, "effective_density_of_conduction_states_at_300_K_per_cm3": 4.3e+19, "conduction_bottom_at": "near k = (1, 0.31, 0.04)", "distance_to_the_next_conduction_band_of_its_spin_eV": 0.13, "hole_mass_mₑ": 6.6, "hole_masses_by_direction_mₑ": {"along c": 5.4, "along a": 6.8, "along b": 8.3}, "hole_density_of_states_mass_mₑ": 8.7, "effective_density_of_valence_states_at_300_K_per_cm3": 6.4e+20, "valence_top_at": "near k = (1, 0.31, 0.04)", "distance_to_the_next_valence_band_of_its_spin_eV": 1.31}, "ground_state": {"method": "r²SCAN", "program": "dft", "energy_above_hull_meV_per_atom": 47, "magnetic_order": "antiferromagnetic", "kind_of_order_is_decided_in_this_method": false}, "notes_on_the_results": {"notes": ["HSE06 puts the conduction bottom at Γ, so the electrons' masses may differ from these.", "The gap of these bands, 0.36 eV, is well under HSE06's, 1.07, so their edges may be other states than the real ones, or have other shapes.", "The conduction band may be cerium's 4f, which r²SCAN misplaces.", "The remaining notes are on the crystal's structure and ground state.", "The magnetic order is undecided, since the states that were compared may fill their orbitals differently."], "on_the_method": {"known_error": "We have no test on magnets or on bands as narrow as its holes', whose masses depend strongly on the functional, and whose real carriers often hop as small polarons."}}, "run_times": {"this_property": ["r²SCAN single point with band energies, 6 runs (12 atoms, 144 k-points, spin-polarised): from 96 s (bands at 63 k-points) to 5.9 min (bands at 320 k-points) on 16 vCPUs (Intel Xeon), summing to 22 min.", "BoltzTraP2, band interpolation and Boltzmann transport (12 atoms, 12 bands, 562 irreducible k-points): 8 s on 4 vCPUs (AMD EPYC).", "Together these used 5.8 vCPU-hours."]}}